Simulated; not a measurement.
{"formula": "Cs2Tl2Te2Se", "space_group": "C2/m", "property": "relaxed structure and formation energy", "method": {"name": "r²SCAN+rVV10", "program": "our DFT code"}, "notes": ["A learned potential took the relaxation's first steps, and DFT finished it. No distortion of lower symmetry was looked for, except any that an order of spins or orbitals brings, so the crystal may be unstable against one.", "The values with spin–orbit coupling rest on a further run, with no atom moved. All the others leave it out. In our tests on six compounds, our DFT code and VASP differed by 0.01 eV per atom on average in the coupling's effect on the formation energy.", "The hull is built from a list of measured and predicted phases of these elements, in the same method. Most of those were relaxed by a learned potential and then loosely by DFT, which in a few left the potential's cell as it was.", "Without spin–orbit coupling, which lowers free atoms of Tl, Pb, Bi and Po, the cohesive energy is too high.", "The formation energy is relative to bcc Cs, hcp Tl, trigonal Te and trigonal Se.", "Our list of phases has no other structure of this formula, so none was compared."], "caution": "Some of these results are doubtful; see the notes after them.", "values": {"formation_energy_eV_per_atom": -0.776, "energy_above_hull_meV_per_atom": 43, "cohesive_energy_eV_per_atom": 2.77, "band_gap_eV": 0.0, "states_at_fermi_level_per_eV_per_atom": 0.08, "unenhanced_sommerfeld_coefficient_mJ_per_K2_per_mol_of_atoms": 0.18, "density_g_per_cm3": 5.63, "volume_Å3_per_atom": 42.52, "magnetic_order": "none", "formation_energy_with_spin_orbit_eV_per_atom": -0.764, "band_gap_with_spin_orbit_eV": 0.0, "states_at_fermi_level_with_spin_orbit_per_eV_per_atom": 0.09, "dimensions_of_bonding": 3, "is_polar": false, "nearest_neighbours_Å": {"Tl–Se": 2.73, "Tl–Te": 3.07, "Cs–Se": 3.56}, "neighbours": {"Cs": "2 Se at 3.56 Å (85° apart), 5 Te (2 at 3.93, 2 at 4.12 and 1 at 4.70 Å), 5 Tl (2 at 4.37, 2 at 4.59 and 1 at 4.69 Å) and 1 Cs at 4.46 Å [1 more Te at 5.56 Å]", "Tl": "1 Se at 2.73 Å and 3 Te (2 at 3.07 and 1 at 3.17 Å) [TlSeTe₃ tetrahedron, angles 103 to 120°]", "Te": "3 Tl (2 at 3.07 and 1 at 3.17 Å) and 5 Cs (2 at 3.93, 2 at 4.12 and 1 at 4.70 Å)", "Se": "2 Tl at 2.73 Å (180° apart) and 4 Cs at 3.56 Å"}, "shortest_distances_of_other_pairs_Å": {"Tl–Tl": 3.86}, "lowest_mixture_of_other_formulas": [{"formula": "Tl5Te3", "space_group": "I4/mcm", "share_of_atoms": 0.381, "formation_energy_eV_per_atom": -0.338, "structure_is_from": "the Materials Project"}, {"formula": "Cs3TlSe3", "space_group": "P2_1/c", "share_of_atoms": 0.333, "formation_energy_eV_per_atom": -1.125, "structure_is_by_analogy": true}, {"formula": "Cs2Te2", "space_group": "Pbam", "share_of_atoms": 0.286, "formation_energy_eV_per_atom": -1.103, "structure_is_from": "the Materials Project"}], "energy_above_that_mixture_meV_per_atom": 43}, "structure": {"cell": {"a": 16.027, "b": 4.799, "c": 9.294, "beta": 123.61}, "sites": [["Cs", "4i", 0.4466, 0, 0.6762], ["Tl", "4i", 0.1923, 0, 0.085], ["Te", "4i", 0.17, 0, 0.7246], ["Se", "2a", 0, 0, 0]], "relaxed_in": "r²SCAN+rVV10", "before_relaxation": {"source": "a calculated one from the Alexandria database", "space_group": "C2/m", "cell": {"a": 16.534, "b": 4.902, "c": 9.559, "beta": 124.92}, "sites": [["Cs", "4i", 0.448, 0, 0.68], ["Tl", "4i", 0.1916, 0, 0.0844], ["Te", "4i", 0.1702, 0, 0.7288], ["Se", "2a", 0, 0, 0]]}}, "notes_on_the_results": {"notes": ["The states at the Fermi level are averaged over about 0.1 eV. Its bands overlap so little that this average may be what gives it most of them, so they and the Sommerfeld coefficient are only rough.", "Through its 3 Te and 1 Se, Tl shares edges with 2 Tl, and corners with 3 Tl (Tl–Te/Se–Tl 103 to 180°). That count leaves out Cs.", "No moments survive from a start with parallel spins.", "It has no gap, as the valence and conduction bands overlap, by at least 0.08 eV.", "With spin–orbit coupling any gap is at most 0.04 eV.", "Its bands, in r²SCAN+rVV10, touch or overlap only slightly, and that functional can close a real gap."], "on_the_method": {"known_error": "On compounds with a large volume per atom in our tests, it missed measured formation enthalpies by 0.06 eV per atom and volumes by 1.7% on average. Its competing phases and elements may have used any of our builds. Put on one zero, their energies agreed within 0.13 meV per atom in nine of ten, but about one magnetic run in fifty ended in another state."}}, "run_times": {"relaxation_and_ground_state": ["The learned potential PET-MAD, first guess at the structure, which DFT may not use (7 atoms): 15 s on 4 vCPUs (Intel Xeon).", "Our DFT code, r²SCAN+rVV10 single point, 2 runs (7 atoms): 11 s (135 k-points, light settings) and 16 s (36 k-points, spin-polarised) on 4 vCPUs (Intel Xeon).", "Our DFT code, r²SCAN+rVV10 single point (7 atoms, 135 k-points, spin-polarised, light settings): 10 s on 16 vCPUs (Intel Xeon).", "Our DFT code, r²SCAN+rVV10 relaxation, 2 runs (7 atoms): 17 s (300 k-points, 6 steps) and 20 s (135 k-points, 8 steps) on 16 vCPUs (Intel Xeon).", "Our DFT code, r²SCAN+rVV10 single point with band energies, 3 runs (7 atoms, 189 k-points): from 8 s (bands at 19 k-points) to 12 s (bands at 38 k-points) on 16 vCPUs (Intel Xeon), summing to 31 s.", "Our DFT code, r²SCAN+rVV10 single point with density of states (7 atoms, 72 k-points, 576-point k-mesh for the density of states): 8 s on 16 vCPUs (Intel Xeon).", "Our DFT code, r²SCAN+rVV10+SOC single point with density of states (7 atoms, 72 k-points, 576-point k-mesh for the density of states): 2.2 min on 16 vCPUs (Intel Xeon).", "Our DFT code, r²SCAN+rVV10+SOC single point with band energies (7 atoms, 72 k-points, bands at 13 k-points): 13 s on 16 vCPUs (Intel Xeon).", "Together these used 65 vCPU-minutes."]}}